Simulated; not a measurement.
{"formula": "Sr2Au3Si", "space_group": "Pmm2", "property": "surface energy and work function", "of": {"face": "(1 1 1)", "terminations": ["AuSi, with 2 Sr at 0.49 Å beneath it as cut", "Au, with Au at 0.19 Å and 2 Sr at 0.56 Å beneath it as cut"]}, "method": {"name": "r²SCAN on a slab", "program": "dft", "known_error": "In our r²SCAN tests, work functions were 0.2 eV too low on average and up to 0.7 (37 faces of 16 crystals), and five elements' mean surface energies within 21% of measurement; compounds' are untested."}, "notes": ["The surface stress is rough: in our test on one face of a metal, it went from 0.8 to 1.9 N/m with the mesh and the thickness.", "The cut breaks 17.3 Sr–Au (3.21 to 3.53 Å), 5.8 Sr–Si (3.29 to 3.42 Å), 1.9 Au–Au (2.80 Å) and 1.9 Au–Si (2.47 Å) bonds per nm², for the two new faces together.", "The slab's two sides differ, so its energy and stress are their means, and any pair of numbers is in the order of the terminations.", "The slab is bare and stoichiometric. A learned potential (PET-OMat) chose its cut and starting positions, from which r²SCAN relaxed it, with its middle held. A reconstruction may have been missed, and no other thickness was tried.", "The values leave out spin–orbit coupling."], "caution": "Some of these results are doubtful; see the notes after them.", "structure": {"cell": {"a": 4.137, "b": 4.548, "c": 7.907}, "sites": [["Sr", "1a", 0, 0, 0], ["Sr", "1b", 0, 0.5, 0.4862], ["Au", "1c", 0.5, 0, 0.332], ["Au", "1c", 0.5, 0, 0.6898], ["Au", "1d", 0.5, 0.5, 0.1251], ["Si", "1d", 0.5, 0.5, 0.8103]], "relaxed_in": "r²SCAN", "starting_structure": "a calculated one from the Alexandria database", "slab": {"atoms": 60, "thickness_A": 14.3, "surface_cell": {"a": 6.15, "b": 16.97, "gamma": 92.0}}}, "values": {"mean_surface_energy_J_per_m2": 0.65, "work_function_eV": [2.57, 3.28], "mean_tensile_surface_stress_averaged_over_directions_N_per_m": 0.6, "outer_atoms_move_out_from_slab_middle_A": [{"Si": -0.71, "Au": -0.48}, {"Au": -0.34}]}, "ground_state": {"method": "r²SCAN", "program": "dft", "energy_above_hull_meV_per_atom": 31, "magnetic_order": "none"}, "notes_on_the_results": {"notes": ["Relaxing forms new Si–Si bonds of 2.54 Å.", "It moves Si atoms by up to 1.0 Å, so the values are of a face that has rearranged, and may no longer end as it was cut."]}, "run_times": {"this_property": ["The learned potential PET-OMat, first guess at the structure, which DFT may not use (6 atoms): 8 s on 4 vCPUs (AMD EPYC).", "The learned potential PET-OMat, screening and relaxations of candidate slabs, 3 runs (at most 112 atoms): from 37 s (1 face) to 2.6 min (12 faces) on 16 vCPUs (AMD EPYC), summing to 4.2 min.", "r²SCAN relaxation in a fixed cell, 5 runs (cell with vacuum): from 15 s (12 atoms, 72 k-points, 4 steps) to 5.2 min (60 atoms, 18 k-points, 7 steps) on 16 vCPUs, summing to 13 min.", "r²SCAN single point, 9 runs: from 12 s (6 atoms, 1,512 k-points) to 4.6 min (48 atoms, 49 k-points, cell with vacuum) on 16 vCPUs, summing to 17 min.", "Together these used 9.0 vCPU-hours.", "These runs were for 5 cuts of its faces together."]}}